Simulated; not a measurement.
{"series": "Responses to fields and strains: HfO2 with 2 N on anion sites and 1 anion vacancy, in a cell of 32 formula units, as a (001) film", "what_changes": "the strain", "about": "These values are gathered from the members' own records, and the series may have further members that aren't given here. A pair of members is compared in the methods that have both. The methods disagree on it if two put it in opposite orders, each by more than any stated margin, and it's otherwise too close to tell if one is within that margin. Signs are counted likewise. A percentage is null where the mean size is within the margin. Agreement between methods doesn't show that they're right.", "quantities": [{"quantity": "the polar phase's static permittivity normal to the film", "methods_and_checks": ["DFT, for one domain at 0 K, from structures that the learned potential PET-MAD proposed. Each functional has its own relaxations. Against measurements, the static permittivity of stress-free cells in r²SCAN+rVV10 had errors of −31 to +145% (8 values) in HfO2 and its alloys and −11 to +27% (6 values) in ZrO2 and its alloys."], "members": [{"member": "-2%", "r²SCAN+rVV10": 20.9, "r²SCAN": 21.3, "PBEsol": 21.8, "LDA": 20.8}, {"member": "0%", "r²SCAN+rVV10": 21.6, "r²SCAN": 22.2, "PBEsol": 22.5, "LDA": 21.3}, {"member": "2%", "r²SCAN+rVV10": 23.3, "r²SCAN": 24.5, "PBEsol": 24.4, "LDA": 22.7}], "agreement": {"margin": 0.2, "all methods": {"on_each_member's_sign": {"agree": 3, "disagree": 0}, "on_each_pair's_order": {"agree": 3, "disagree": 0}}, "r²SCAN against r²SCAN+rVV10": {"on_each_member's_sign": {"agree": 3, "disagree": 0}, "on_each_pair's_order": {"agree": 3, "disagree": 0}, "mean_difference": 0.733, "mean_absolute_difference_as_percent_of_the_mean_size": 3.3, "mean_absolute_difference_in_changes_between_members_as_percent_of_their_mean_size": 33.3}, "PBEsol against r²SCAN+rVV10": {"on_each_member's_sign": {"agree": 3, "disagree": 0}, "on_each_pair's_order": {"agree": 3, "disagree": 0}, "mean_difference": 0.967, "mean_absolute_difference_as_percent_of_the_mean_size": 4.4, "mean_absolute_difference_in_changes_between_members_as_percent_of_their_mean_size": 8.3}, "LDA against r²SCAN+rVV10": {"on_each_member's_sign": {"agree": 3, "disagree": 0}, "on_each_pair's_order": {"agree": 3, "disagree": 0}, "mean_difference": -0.333, "mean_absolute_difference_as_percent_of_the_mean_size": 1.5, "mean_absolute_difference_in_changes_between_members_as_percent_of_their_mean_size": 20.8}}}, {"quantity": "the polar phase's e33, in C/m²", "methods_and_checks": ["DFT, for one domain at 0 K, from structures that the learned potential PET-MAD proposed. Each functional has its own relaxations. Signs are for an axis along the polarisation, as counted from the fluorite structure. This quantity wasn't checked against measurements in HfO2 or ZrO2."], "members": [{"member": "-2%", "r²SCAN+rVV10": -0.54, "r²SCAN": -0.39, "PBEsol": -0.49, "LDA": -0.66}, {"member": "0%", "r²SCAN+rVV10": -1.09, "r²SCAN": -0.98, "PBEsol": -1.05, "LDA": -1.17}, {"member": "2%", "r²SCAN+rVV10": -1.7, "r²SCAN": -1.7, "PBEsol": -1.66, "LDA": -1.7}], "agreement": {"margin": 0.015, "all methods": {"on_each_member's_sign": {"agree": 3, "disagree": 0}, "on_each_pair's_order": {"agree": 3, "disagree": 0}}, "r²SCAN against r²SCAN+rVV10": {"on_each_member's_sign": {"agree": 3, "disagree": 0}, "on_each_pair's_order": {"agree": 3, "disagree": 0}, "mean_difference": 0.0867, "mean_absolute_difference_as_percent_of_the_mean_size": 7.8, "mean_absolute_difference_in_changes_between_members_as_percent_of_their_mean_size": 12.9}, "PBEsol against r²SCAN+rVV10": {"on_each_member's_sign": {"agree": 3, "disagree": 0}, "on_each_pair's_order": {"agree": 3, "disagree": 0}, "mean_difference": 0.0433, "mean_absolute_difference_as_percent_of_the_mean_size": 3.9, "mean_absolute_difference_in_changes_between_members_as_percent_of_their_mean_size": 0.9}, "LDA against r²SCAN+rVV10": {"on_each_member's_sign": {"agree": 3, "disagree": 0}, "on_each_pair's_order": {"agree": 3, "disagree": 0}, "mean_difference": -0.0667, "mean_absolute_difference_as_percent_of_the_mean_size": 6.0, "mean_absolute_difference_in_changes_between_members_as_percent_of_their_mean_size": 10.3}}}, {"quantity": "the polar phase's d33 with its plane clamped, in pm/V", "methods_and_checks": ["DFT, for one domain at 0 K, from structures that the learned potential PET-MAD proposed. Each functional has its own relaxations. Signs are for an axis along the polarisation, as counted from the fluorite structure. This quantity wasn't checked against measurements in HfO2 or ZrO2."], "members": [{"member": "-2%", "r²SCAN+rVV10": -1.21, "r²SCAN": -0.87, "PBEsol": -1.15, "LDA": -1.46}, {"member": "0%", "r²SCAN+rVV10": -2.62, "r²SCAN": -2.35, "PBEsol": -2.63, "LDA": -2.83}, {"member": "2%", "r²SCAN+rVV10": -4.46, "r²SCAN": -4.48, "PBEsol": -4.58, "LDA": -4.52}], "agreement": {"margin": 0.05, "all methods": {"on_each_member's_sign": {"agree": 3, "disagree": 0}, "on_each_pair's_order": {"agree": 3, "disagree": 0}}, "r²SCAN against r²SCAN+rVV10": {"on_each_member's_sign": {"agree": 3, "disagree": 0}, "on_each_pair's_order": {"agree": 3, "disagree": 0}, "mean_difference": 0.197, "mean_absolute_difference_as_percent_of_the_mean_size": 7.6, "mean_absolute_difference_in_changes_between_members_as_percent_of_their_mean_size": 11.1}, "PBEsol against r²SCAN+rVV10": {"on_each_member's_sign": {"agree": 3, "disagree": 0}, "on_each_pair's_order": {"agree": 3, "disagree": 0}, "mean_difference": -0.0233, "mean_absolute_difference_as_percent_of_the_mean_size": 2.3, "mean_absolute_difference_in_changes_between_members_as_percent_of_their_mean_size": 5.5}, "LDA against r²SCAN+rVV10": {"on_each_member's_sign": {"agree": 3, "disagree": 0}, "on_each_pair's_order": {"agree": 3, "disagree": 0}, "mean_difference": -0.173, "mean_absolute_difference_as_percent_of_the_mean_size": 6.3, "mean_absolute_difference_in_changes_between_members_as_percent_of_their_mean_size": 5.8}}}, {"quantity": "the monoclinic phase's static permittivity normal to the film, with its long axis (when stress-free) along the film's normal and its twofold axis in the film's plane", "methods_and_checks": ["DFT, for one domain at 0 K, from structures that the learned potential PET-MAD proposed. Each functional has its own relaxations. Against measurements, the static permittivity of stress-free cells in r²SCAN+rVV10 had errors of −31 to +145% (8 values) in HfO2 and its alloys and −11 to +27% (6 values) in ZrO2 and its alloys."], "members": [{"member": "-2%", "r²SCAN+rVV10": 14.7, "r²SCAN": 15.0, "PBEsol": 15.3, "LDA": 14.6}, {"member": "0%", "r²SCAN+rVV10": 14.9, "r²SCAN": 15.3, "PBEsol": 15.6, "LDA": 14.9}], "agreement": {"margin": 0.2, "all methods": {"on_each_member's_sign": {"agree": 2, "disagree": 0}, "on_each_pair's_order": {"agree": 0, "disagree": 0, "too_close_to_tell": 1}}, "r²SCAN against r²SCAN+rVV10": {"on_each_member's_sign": {"agree": 2, "disagree": 0}, "on_each_pair's_order": {"agree": 0, "disagree": 0, "too_close_to_tell": 1}, "mean_difference": 0.35, "mean_absolute_difference_as_percent_of_the_mean_size": 2.4, "mean_absolute_difference_in_changes_between_members_as_percent_of_their_mean_size": 50.0}, "PBEsol against r²SCAN+rVV10": {"on_each_member's_sign": {"agree": 2, "disagree": 0}, "on_each_pair's_order": {"agree": 0, "disagree": 0, "too_close_to_tell": 1}, "mean_difference": 0.65, "mean_absolute_difference_as_percent_of_the_mean_size": 4.4, "mean_absolute_difference_in_changes_between_members_as_percent_of_their_mean_size": 50.0}, "LDA against r²SCAN+rVV10": {"on_each_member's_sign": {"agree": 2, "disagree": 0}, "on_each_pair's_order": {"agree": 0, "disagree": 0, "too_close_to_tell": 1}, "mean_difference": -0.05, "mean_absolute_difference_as_percent_of_the_mean_size": 0.3, "mean_absolute_difference_in_changes_between_members_as_percent_of_their_mean_size": 50.0}}}, {"quantity": "the tetragonal phase's static permittivity normal to the film, with its fourfold axis in the film's plane", "methods_and_checks": ["DFT, for one domain at 0 K, from structures that the learned potential PET-MAD proposed. Each functional has its own relaxations. Against measurements, the static permittivity of stress-free cells in r²SCAN+rVV10 had errors of −31 to +145% (8 values) in HfO2 and its alloys and −11 to +27% (6 values) in ZrO2 and its alloys."], "members": [{"member": "0%", "note": "In every method the tetragonal cell has distorted with the cell's own period, and only 14 to 18% of the Hf and Zr that could have eight bonds keep them. That can halve its permittivity.", "r²SCAN+rVV10": 29.3, "r²SCAN": 30.2, "PBEsol": 30.9, "LDA": 29.2}, {"member": "2%", "note": "In every method the tetragonal cell has distorted with the cell's own period, and only 4 to 7% of the Hf and Zr that could have eight bonds keep them. That can halve its permittivity.", "r²SCAN+rVV10": 34.7, "LDA": 33.2}], "agreement": {"margin": 0.3, "all methods": {"on_each_member's_sign": {"agree": 2, "disagree": 0}, "on_each_pair's_order": {"agree": 1, "disagree": 0}}, "LDA against r²SCAN+rVV10": {"on_each_member's_sign": {"agree": 2, "disagree": 0}, "on_each_pair's_order": {"agree": 1, "disagree": 0}, "mean_difference": -0.8, "mean_absolute_difference_as_percent_of_the_mean_size": 2.5, "mean_absolute_difference_in_changes_between_members_as_percent_of_their_mean_size": 25.9}}}]}